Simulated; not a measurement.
{"formula": "Mg6Ag2Ga", "space_group": "Immm", "property": "orbital make-up of the electronic states", "method": {"name": "r²SCAN, with Löwdin's projections of the states", "program": "our DFT code", "known_error": "In our tests on 61 crystals, our DFT code and VASP agreed within 0.05 eV on a centre and 1 point on a share nine times in ten, but another choice of orbitals often changes a share by 10 to 60% of itself, and typically moves a centre by 0.1 eV, or by 0.3 for an early metal's d and 0.7 for a metal's p."}, "notes": ["Our DFT code projects the states on free atoms' orbitals, made orthogonal by Löwdin's method, and our own script averages over energy, so counts and shares are approximate.", "A shell's centre is the mean energy of the middle 80% of its filled states, over all its element's atoms, and its marks are the means around their 10% and 90% points. Its count includes its share of the bonds, so a formally empty shell has one too.", "Energies are from the Fermi level, and states are counted down to −12 eV, or −17 for Ga 4s and Ga 4p. A shell may have gaps between its marks, so its centre is a mean and needn't be a level. Weight in a distant band can pull a mark far out, and the centre too.", "Densities of states are of both spins, and are converged to about 5%, except beside narrow peaks and in dips. Those at the Fermi level are averaged over about 0.1 eV, so beside a steep edge they take in its tail."], "caution": "Some of these results are doubtful; see the notes after them.", "values": {"filled_shells": {"Ag 4d": {"electrons_per_atom": 9.9, "centre_eV": -5.7, "lower_mark_eV": -6.2, "upper_mark_eV": -5.1}, "Ga 4s": {"electrons_per_atom": 1.7, "centre_eV": -6.33, "lower_mark_eV": -8.1, "upper_mark_eV": -2.1}, "Ga 4p": {"electrons_per_atom": 3.6, "centre_eV": -2.59, "lower_mark_eV": -5.3, "upper_mark_eV": -0.6}}, "states_at_the_fermi_level_per_eV_per_atom": 0.31, "mean_states_per_eV_per_atom_in_ranges_from_the_fermi_level": {"−1.5 to 0 eV": 0.35, "−0.3 to 0 eV": 0.33, "0 to 0.3 eV": 0.29, "0 to 1.5 eV": 0.34}, "shares_at_the_fermi_level_percent": {"Ga 4p": 17, "Ga 4s": 2, "Ag 4d": 2, "the rest": 79}, "states_at_the_fermi_level_per_eV_per_atom_of_its_element": {"Ag 4d": 0.027, "Ga 4s": 0.066, "Ga 4p": 0.47}}, "structure": {"cell": {"a": 8.404, "b": 8.987, "c": 9.755}, "sites": [["Mg", "8l", 0, 0.2111, 0.1634], ["Mg", "8m", 0.3103, 0, 0.2512], ["Mg", "8n", 0.3152, 0.2855, 0], ["Ag", "4e", 0.1705, 0, 0], ["Ag", "4i", 0, 0, 0.3591], ["Ga", "2b", 0, 0.5, 0.5], ["Ga", "2d", 0.5, 0, 0.5]], "relaxed_in": "r²SCAN", "starting_structure": "a calculated one from the Alexandria database"}, "ground_state": {"method": "r²SCAN", "program": "our DFT code", "energy_above_hull_meV_per_atom": 55, "magnetic_order": "none"}, "notes_on_the_results": {"notes": ["Within 1.5 eV of the Fermi level the density of states, per eV and atom and averaged over about 0.1 eV, is highest (0.38) at −0.85 eV. Within 1.5 eV of the Fermi level it is lowest (0.27) at +0.25 eV.", "The rest of the states lies in shells that aren't named, such as most elements' outer s, or in no orbital, as between the atoms. At the Fermi level it is so large that the named shells are a poor description. Most metals' empty p shells aren't projected on, so their neighbours' counts and shares take in part of that weight."]}, "run_times": {"this_property": ["Our DFT code, r²SCAN single point with density of states (18 atoms, 6×6×6 k-mesh, 11×11×11 k-mesh for the density of states): 2.1 min on 16 vCPUs (Intel Xeon)."]}}